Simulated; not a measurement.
{"property": "core-level binding energies and their shifts (XPS)", "surface": "bare AlN(10-10)", "species": "Hacac (acetylacetone (enol)), after a reaction on the surface. It is split into C5H7O2 (bonded to the surface's Al and N) and H (bonded to the surface's N). Within the adsorbate 1 O–H bond opened.", "structure_from": "r²SCAN+rVV10 in our DFT code relaxed it, after a search with a learned potential. That search was for the whole adsorbate and met this product on the way, so other products may lie lower, and the barrier to it wasn't calculated. In that functional it lies at -5.01 eV from the clean slab and the free adsorbate.", "series": ["Core levels of the products of the adsorption of Hacac on the bare nonpolar faces of hexagonal semiconductors, changing the compound", "Core levels of the products of the adsorption of Hacac on AlN(10-10), changing how the surface is ended"], "slab": "The slab was cut from the bulk crystal, with 4 bilayers and a bare, relaxed back. The lowest 2 are held. Here its cell has 48 Al, 48 N, 5 C, 2 O and 8 H in all, on 0.93 nm², which makes 1.08 of the added species per nm².", "definition": "A binding energy is the energy that takes one electron out of that atom's core shell, with the other electrons relaxed and the nuclei held, as in the main line of an X-ray photoelectron spectrum (XPS). It counts from the clean face's vacuum level, with the substrate's own lines held where they are on the clean face, as spectra are aligned in practice. A measured spectrum counts from the sample's Fermi level, and so lies several eV lower, so it's the distances between the lines here, the substrate's included, that compare with one. A shift is this line less the other, so that a positive one is a higher binding energy. Its initial-state part is the change in the depth of the shell's Kohn–Sham level without a hole, and its final-state part is the rest, which is negative where the hole is better screened. Satellites, multiplets and vibrations are left out.", "method": "Plane-wave PAW DFT in VASP 6.6.1, in r²SCAN, HSE06 and PBEsol, all on that one structure, with a cutoff of 450 eV, real-space projectors, Gaussian smearing of 0.05 eV, the Γ point, and the Coulomb kernel cut off across the vacuum. The PAW files are Al_GW, N_GW, C, O and H. Each energy is the difference of two self-consistent total energies, with and without the hole (ΔSCF). The hole is spherical and has no spin, and the rest of the core is frozen. The runs have no spin. The electron leaves the slab. Our own classical correction turns the thin slab, with a hole in every cell, into a thick solid with one hole. It treats the hole as a charge in a layered dielectric (after Komsa and Pasquarello, Phys. Rev. Lett. 110, 095505, 2013), whose permittivity is the slab's own answer to a field in r²SCAN. With a hole the bands' fillings are held, with few or no empty bands, so VASP's warnings of too few bands and of their order are expected. The energy is minimised until a step gains under 3 meV, or for at most 16 steps (twice, if those still gain over 30), in PBEsol from the ground state's orbitals, and then in each other functional from the last one's. That aims at the state which grows out of the ground state, though where the hole pulls an empty level down, electrons can drift into it. Charges are Bader's, from critic2, and count the hole's own. They're only a rough guide to a shift, since a hole makes its atom's basin swell, and the border between two atoms of one element moves easily. So a species' gain of Bader electrons overstates what the hole draws from the slab, most of all where its atom is bonded to the surface. A bond here is a distance within about 0.4 Å of the sum of two covalent radii.", "scale": "The calculation gives only differences, so each functional is made to match one measured line of each element, which no shift depends on: O 1s at 539.9 eV in H2O gas (as given by Ozaki et al., 2016); C 1s at 290.84 eV in CH4 gas (as given by Wang and Chong, 2025); Al 2p3/2 at 72.7 eV from the Fermi level in aluminium (as given by Preobrajenski et al., 2021), with HSE06 made to match r²SCAN on AlCl3 gas instead; N 1s at 405.52 eV in NH3 gas (as given by Jana and Herbert, 2023). ", "known_errors": "Our lab check was on OH, water and small molecules on oxides, half of them on TiO₂. r²SCAN missed 14 measured shifts between two lines of one element in one sample by 0.30 eV on average, or 11% of their mean size (HSE06 by 0.31 eV and PBEsol by 0.29 eV), and by 1.1 at most, and had the right sign in 14 of the 14 of 0.2 eV or more. It missed 4 distances between lines of unlike elements by 0.34 eV on average, or 0.16% (HSE06 by 0.26 eV and PBEsol by 0.53 eV), and by 0.5 at most. That met our own marks. It had no case like this one, with such a species on this sort of substrate, so these values' errors may be larger. The scale of Al is set in a metallic crystal, and carries over to other materials less well. On such scales r²SCAN's binding energies of gases were off from measurements by -0.1 to +0.1 eV for Sn, -1.2 to -0.3 eV for Ti, -1.1 to -0.3 eV for Cr, +0.3 to +0.4 eV for Fe and +0.2 to +0.9 eV for Co (at most 0.3%), and no other element was tested. A distance between such a line and another element's has that error too, and shifts between like compounds should be surer. On the molecules by which we chose the PAW files, r²SCAN's shifts differed on average from those of all-electron PySCF, whose whole core relaxes, by 0.03 eV for O (2%; 8 molecules; 0.05 eV in the final-state part alone), 0.05 eV for C (1%; 10 molecules; 0.03 eV in the final-state part alone), 0.15 eV for Al (6%; 6 molecules; 0.09 eV in the final-state part alone) and 0.04 eV for N (1%; 8 molecules; 0.02 eV in the final-state part alone). In tests on a few insulators and semiconductors, a line moved by 0.03 eV on average and 0.16 at most with the holes twice as far apart, at the same coverage (21 holes, in PBEsol); by 0.03 eV on average and 0.10 at most with a thicker slab (9 holes, in PBEsol); by 0.01 eV on average and 0.08 at most with a finer k-mesh (15 holes, in PBEsol); by 0.03 eV on average and 0.13 at most with a cutoff of 600 eV and exact projectors (9 holes, in r²SCAN). Between our thin slabs of one compound, the distance of the substrate's own lines from each other varies by up to about 0.4 eV (0.7 in SrTiO₃). No shift of a surface species from a free molecule was checked against measurements, and such a one also has the error of the face's vacuum level. The lines are for this coverage, and include the field of the species in the other cells. In three PBEsol tests outside metals, a quarter of the coverage moved a line by 0.14 to 0.37 eV, or 14 to 27% of the species' change to the vacuum level. A line also depends on its structure: bonds 0.02 Å shorter moved one molecule's Hf 4f by 0.22 eV.", "substrate": {"about": "Its own lines are of a hole on one atom near the clean slab's middle, which is only 4 Å under its outermost atoms, moved by their initial-state shifts to the mean of that element's atoms there.", "binding_energy_eV": {"Al 2p3/2": {"r²SCAN": 77.53, "HSE06": 77.4, "PBEsol": 77.48}, "N 1s": {"r²SCAN": 401.11, "HSE06": 401.12, "PBEsol": 401.35}}, "electronic_permittivity_in_the_slab's_middle_in_r²SCAN": 4.3, "change_of_the_vacuum_level_from_the_clean_face's_in_r²SCAN_eV": 0.22}, "lines": [{"line": "O 1s", "atom": "O1", "which_is": "O in C5H7O2, bonded to C, and to Al of the surface", "atoms_like_it_with_itself": 1, "bond_lengths_ang": {"C": [1.41], "surface Al": [1.76]}, "height_over_the_clean_face's_outermost_heavy_atom_ang": 1.5, "binding_energy_eV": {"r²SCAN": 535.36, "HSE06": 535.29, "PBEsol": 535.52}, "shifts": [{"from": "free Hacac's O bonded to C", "eV": {"HSE06": -1.89, "PBEsol": -1.81}, "initial-state_part_in_r²SCAN_eV": -0.76, "final-state_part_in_r²SCAN_eV": -1.1}], "in_r²SCAN": {"bader_charge_without_and_with_the_hole_e": [-1.39, -0.78], "species'_gain_of_bader_electrons_with_the_hole": 0.26, "correction_for_the_hole's_images_already_included_eV": 3.59}}, {"line": "O 1s", "atom": "O2", "which_is": "O in C5H7O2, bonded to C, and to Al of the surface", "atoms_like_it_with_itself": 1, "bond_lengths_ang": {"C": [1.37], "surface Al": [1.75]}, "height_over_the_clean_face's_outermost_heavy_atom_ang": 1.8, "binding_energy_eV": {"r²SCAN": 535.92, "HSE06": 535.83, "PBEsol": 536.05}, "shifts": [{"from": "free Hacac's O bonded to C", "eV": {"HSE06": -1.36, "PBEsol": -1.27}, "initial-state_part_in_r²SCAN_eV": -0.26, "final-state_part_in_r²SCAN_eV": -1.03}], "in_r²SCAN": {"bader_charge_without_and_with_the_hole_e": [-1.38, -0.79], "species'_gain_of_bader_electrons_with_the_hole": 0.17, "correction_for_the_hole's_images_already_included_eV": 3.69}}, {"line": "C 1s", "atom": "C3", "which_is": "C in C5H7O2, bonded to O and 2 C, and to N of the surface", "atoms_like_it_with_itself": 1, "bond_lengths_ang": {"O": [1.41], "C": [1.52, 1.53], "surface N": [1.56]}, "height_over_the_clean_face's_outermost_heavy_atom_ang": 1.6, "binding_energy_eV": {"r²SCAN": 291.55, "HSE06": 291.63, "PBEsol": 291.64}, "shifts": [{"from": "free Hacac's C bonded to O and 2 C (the mean of 2 such atoms, at 292.87 eV in r²SCAN)", "eV": {"r²SCAN": -1.31, "HSE06": -1.42, "PBEsol": -1.21}, "initial-state_part_in_r²SCAN_eV": 0.07, "final-state_part_in_r²SCAN_eV": -1.38}], "in_r²SCAN": {"bader_charge_without_and_with_the_hole_e": [0.83, -0.24], "species'_gain_of_bader_electrons_with_the_hole": 0.56, "correction_for_the_hole's_images_already_included_eV": 3.65}}, {"line": "C 1s", "atom": "C4", "which_is": "C in C5H7O2, bonded to 2 C and O", "atoms_like_it_with_itself": 1, "bond_lengths_ang": {"C": [1.34, 1.49], "O": [1.37]}, "height_over_the_clean_face's_outermost_heavy_atom_ang": 2.5, "binding_energy_eV": {"r²SCAN": 290.3, "HSE06": 290.34, "PBEsol": 290.38}, "shifts": [{"from": "free Hacac's C bonded to O and 2 C (the mean of 2 such atoms, at 292.87 eV in r²SCAN)", "eV": {"r²SCAN": -2.57, "HSE06": -2.71, "PBEsol": -2.47}, "initial-state_part_in_r²SCAN_eV": -1.19, "final-state_part_in_r²SCAN_eV": -1.38}], "in_r²SCAN": {"bader_charge_without_and_with_the_hole_e": [0.34, -0.65], "species'_gain_of_bader_electrons_with_the_hole": 0.22, "correction_for_the_hole's_images_already_included_eV": 3.78}}, {"line": "C 1s", "atom": "C5", "which_is": "C in C5H7O2, bonded to 3 H and C", "atoms_like_it_with_itself": 1, "bond_lengths_ang": {"H": [1.09, 1.09, 1.09], "C": [1.53]}, "height_over_the_clean_face's_outermost_heavy_atom_ang": 2.3, "binding_energy_eV": {"r²SCAN": 288.68, "HSE06": 288.67, "PBEsol": 288.72}, "shifts": [{"from": "free Hacac's C bonded to 3 H and C (the mean of 2 such atoms, at 291.05 eV in r²SCAN, which lie from 290.88 to 291.21)", "eV": {"r²SCAN": -2.36, "HSE06": -2.42, "PBEsol": -2.32}, "initial-state_part_in_r²SCAN_eV": -0.88, "final-state_part_in_r²SCAN_eV": -1.48}], "in_r²SCAN": {"bader_charge_without_and_with_the_hole_e": [0.01, -1.1], "species'_gain_of_bader_electrons_with_the_hole": 0.22, "correction_for_the_hole's_images_already_included_eV": 3.75}}, {"line": "C 1s", "atom": "C6", "which_is": "C in C5H7O2, bonded to 3 H and C", "atoms_like_it_with_itself": 1, "bond_lengths_ang": {"H": [1.09, 1.09, 1.1], "C": [1.49]}, "height_over_the_clean_face's_outermost_heavy_atom_ang": 3.3, "binding_energy_eV": {"r²SCAN": 289.53, "HSE06": 289.52, "PBEsol": 289.54}, "shifts": [{"from": "free Hacac's C bonded to 3 H and C (the mean of 2 such atoms, at 291.05 eV in r²SCAN, which lie from 290.88 to 291.21)", "eV": {"r²SCAN": -1.51, "HSE06": -1.57, "PBEsol": -1.5}, "initial-state_part_in_r²SCAN_eV": -0.42, "final-state_part_in_r²SCAN_eV": -1.09}], "in_r²SCAN": {"bader_charge_without_and_with_the_hole_e": [0.04, -1.12], "species'_gain_of_bader_electrons_with_the_hole": 0.14, "correction_for_the_hole's_images_already_included_eV": 3.99}}, {"line": "C 1s", "atom": "C7", "which_is": "C in C5H7O2, bonded to H and 2 C", "atoms_like_it_with_itself": 1, "bond_lengths_ang": {"H": [1.08], "C": [1.34, 1.52]}, "height_over_the_clean_face's_outermost_heavy_atom_ang": 2.3, "binding_energy_eV": {"r²SCAN": 288.12, "HSE06": 288.15, "PBEsol": 288.28}, "shifts": [{"from": "free Hacac's C bonded to H and 2 C", "eV": {"r²SCAN": -2.02, "HSE06": -2.01, "PBEsol": -1.96}, "initial-state_part_in_r²SCAN_eV": -0.6, "final-state_part_in_r²SCAN_eV": -1.42}], "in_r²SCAN": {"bader_charge_without_and_with_the_hole_e": [0.09, -1.22], "species'_gain_of_bader_electrons_with_the_hole": 0.2, "correction_for_the_hole's_images_already_included_eV": 3.8}}, {"line": "Al 2p3/2", "atom": "Al8", "which_is": "surface Al bonded to 3 N, and to O of the species", "atoms_like_it_with_itself": 2, "bond_lengths_ang": {"N": [1.88, 1.89, 1.9], "species O": [1.75]}, "height_over_the_clean_face's_outermost_heavy_atom_ang": 0.1, "binding_energy_eV": {"r²SCAN": 78.02, "HSE06": 77.91, "PBEsol": 77.94}, "shifts": [{"from": "the substrate's own line", "eV": {"r²SCAN": 0.49, "HSE06": 0.51, "PBEsol": 0.46}, "initial-state_part_in_r²SCAN_eV": 0.23, "final-state_part_in_r²SCAN_eV": 0.26}], "in_r²SCAN": {"bader_charge_without_and_with_the_hole_e": [2.42, 2.75], "correction_for_the_hole's_images_already_included_eV": 3.43}}, {"line": "N 1s", "atom": "N9", "which_is": "surface N bonded to 3 Al, and to C of the species", "atoms_like_it_with_itself": 1, "bond_lengths_ang": {"Al": [1.9, 1.9, 1.93], "species C": [1.56]}, "height_over_the_clean_face's_outermost_heavy_atom_ang": 0.1, "binding_energy_eV": {"r²SCAN": 401.71, "HSE06": 401.77, "PBEsol": 401.95}, "shifts": [{"from": "the substrate's own line", "eV": {"r²SCAN": 0.6, "HSE06": 0.65, "PBEsol": 0.6}, "initial-state_part_in_r²SCAN_eV": 0.37, "final-state_part_in_r²SCAN_eV": 0.23}], "in_r²SCAN": {"bader_charge_without_and_with_the_hole_e": [-1.93, -1.53], "correction_for_the_hole's_images_already_included_eV": 3.46}}, {"line": "N 1s", "atom": "N10", "which_is": "surface N bonded to H and 3 Al", "atoms_like_it_with_itself": 1, "bond_lengths_ang": {"H": [1.02], "Al": [1.91, 1.91, 1.91]}, "height_over_the_clean_face's_outermost_heavy_atom_ang": 0.1, "binding_energy_eV": {"r²SCAN": 402.33, "HSE06": 402.32, "PBEsol": 402.48}, "shifts": [{"from": "the substrate's own line", "eV": {"r²SCAN": 1.22, "HSE06": 1.2, "PBEsol": 1.12}, "initial-state_part_in_r²SCAN_eV": 0.51, "final-state_part_in_r²SCAN_eV": 0.71}], "in_r²SCAN": {"bader_charge_without_and_with_the_hole_e": [-2.04, -1.6], "correction_for_the_hole's_images_already_included_eV": 3.39}}], "agreement_of_the_functionals": {"shifts_whose_sign_they_agree_on": 10, "shifts_whose_sign_they_disagree_on": 0, "their_mean_span": "0.10 eV, or 7% of the shifts' mean size"}, "clean_face's_top_atoms'_binding_energies_in_r²SCAN_eV": ["N bonded to 3 Al, 0.0 Å deep: 400.17", "Al bonded to 3 N, 0.2 Å deep: 78.31", "Al bonded to 4 N, 0.8 Å deep: 77.14", "N bonded to 4 Al, 0.8 Å deep: 401.69"], "structure": {"about": "In Å, with z along the outward normal. The atoms with lines are numbered, and the rest of the species and the slab's nearest atoms follow.", "cell_ang": [[10.556, 0.0, 0.0], [-4.685, 8.773, 0.0], [0.0, 0.0, 23.0]], "atoms": ["O1 0.00 0.00 0.00", "O2 1.81 -3.89 0.26", "C3 0.37 -1.36 0.05", "C4 2.24 -2.78 0.94", "C5 -0.75 -2.09 0.81", "C6 3.47 -3.03 1.76", "C7 1.64 -1.58 0.84", "Al8 1.51 -3.55 -1.43", "N9 0.59 -1.88 -1.40", "N10 -1.64 2.38 -1.44", "H -0.55 -3.15 0.92", "H -1.72 -1.97 0.34", "H -0.78 -1.63 1.81", "H 2.03 -0.73 1.38", "H 4.28 -3.42 1.14", "H 3.80 -2.13 2.28", "H 3.26 -3.81 2.50", "H -1.81 2.72 -0.49", "Al -0.71 0.72 -1.44", "N 0.49 -4.85 -2.33", "N 3.16 -3.41 -2.34", "Al -1.04 -2.15 -2.33", "Al -3.34 2.22 -2.29", "Al -0.58 3.71 -2.30", "Al 1.76 -0.65 -2.31", "N -2.08 -3.43 -1.57", "N 0.85 1.00 -2.43", "N -1.88 -0.46 -2.35", "N 1.05 3.89 -1.51", "Al 4.19 -2.03 -1.69", "N -3.05 1.75 -4.13", "N -0.35 3.20 -4.14", "Al -1.24 -4.96 -1.72", "Al -3.59 -0.56 -1.71", "N -4.42 0.99 -1.51", "Al 0.19 -4.31 -4.16", "N -0.70 -2.65 -4.14", "Al 2.89 -2.87 -4.16", "N 3.39 -0.47 -1.54", "N 2.00 -1.20 -4.14", "Al 1.87 2.34 -1.72"]}, "run_times": ["the ground state of a slab in VASP, in PBEsol and then r²SCAN and then HSE06, with its answer to a field (111 atoms): 558 s on 16 vCPUs (AMD EPYC).", "a core hole of a slab in VASP, in PBEsol and then r²SCAN and then HSE06, 10 runs (111 atoms): 260 to 452 s each on 16 vCPUs (AMD EPYC, Intel Xeon)."]}